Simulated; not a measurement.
{"formula": "Ca6Ag2AuN", "space_group": "P2_1/c", "property": "Bader charges", "method": {"name": "r²SCAN, with Bader's analysis of the density", "program": "our DFT code", "known_error": "In our tests on over 100 crystals, our DFT code's and VASP's mean charges of an element differed by 0.01 e in the median, and by about 0.3 e at most, in perchlorates, where our DFT code's match a calculation with all the electrons."}, "notes": ["A Bader charge is not an oxidation state: in a salt it's usually smaller, and in an alloy it also counts how the atoms share the space.", "Our own script averages the atoms' charges, and gives any maximum of the density on a bond between two like atoms of a non-metal or metalloid to those atoms.", "Electrons between the atoms, as in an electride, count as an atom's unless the density has a maximum there.", "The values leave out spin–orbit coupling."], "structure": {"cell": {"a": 6.952, "b": 7.561, "c": 12.137, "beta": 123.04}, "sites": [["Ca", "4e", 0.1592, 0.1681, 0.451], ["Ca", "4e", 0.2876, 0.7163, 0.4465], ["Ca", "4e", 0.384, 0.0288, 0.272], ["Ag", "4e", 0.2088, 0.0864, 0.7478], ["Au", "2a", 0, 0, 0], ["N", "2d", 0.5, 0, 0.5]], "relaxed_in": "r²SCAN", "starting_structure": "a calculated one from the Alexandria database"}, "values": {"mean_charges_e": {"Ca": 1.33, "Ag": -1.95, "Au": -1.93, "N": -2.13}, "mean_basin_volumes_Å3": {"Ca": 16.4, "Ag": 50.6, "Au": 44.9, "N": 22.6}}, "ground_state": {"method": "r²SCAN", "program": "our DFT code", "energy_above_hull_meV_per_atom": 60, "magnetic_order": "none"}, "run_times": {"this_property": ["Our DFT code, r²SCAN single point with Bader charges (20 atoms, 168 k-points): 58 s on 16 vCPUs (Intel Xeon)."]}}